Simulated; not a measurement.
{"formula": "K2NaCrF6", "space_group": "Fm-3m", "property": "magnetocrystalline anisotropy and orbital moments", "method": {"name": "r²SCAN with spin–orbit coupling, by second variation with a local stand-in for r²SCAN's exchange–correlation kernel in the spins' response", "program": "dft", "known_error": "We haven't tested its orbital moments against measurements."}, "notes": ["These values belong to the calculated collinear order, which may well not be the real one, and another order would have others.", "The crystal and its order are cubic, so to second order in the coupling no direction is favoured. The fourth-order constant that is left isn't calculated.", "Orbital moments are means over a site's atoms, within atomic spheres, in second variation, and positive where parallel to the atom's spin.", "The finest k-mesh has 64 points, with 86 empty bands and a smearing of 0.05 eV.", "The remaining notes are on the crystal's structure and ground state.", "In our tests on five chlorides and bromides, the gap in r²SCAN with a U was up to 1.5 eV too narrow. We have tested no fluoride, whose gap may be several eV too narrow.", "r²SCAN+U can choose the wrong magnetic order, or give one to a crystal that really has none."], "caution": "The crystal's structure or ground state is in some doubt; see the notes after the results.", "values": {"anisotropy_constant_MJ_per_m3": null, "spin_magnetisation_T": 0.25, "orbital_moments_μB": {"spins along a": {"Cr": -0.025}}}, "structure": {"cell": {"a": 8.239}, "sites": [["K", "8c", 0.25, 0.25, 0.25], ["Na", "4a", 0, 0, 0], ["Cr", "4b", 0.5, 0.5, 0.5], ["F", "24e", 0.2682, 0, 0]], "relaxed_in": "r²SCAN+U (U = 1 eV on Cr)", "starting_structure": "a measured one from the Crystallography Open Database"}, "ground_state": {"method": "r²SCAN+U", "program": "dft", "energy_above_hull_meV_per_atom": 0, "magnetic_order": "ferromagnetic", "kind_of_order_is_decided_in_this_method": false}, "notes_on_the_results": {"notes": ["Spin–orbit coupling is added to the collinear state by second variation. In r²SCAN the spin moments within atomic spheres are Cr 2.39 μB. This calculation leaves out the U, so its moments and gap differ from the ground state's. Without spin–orbit coupling, and on a rough k-mesh, the gap is about 3.6 eV.", "The remaining notes are on the crystal's structure and ground state.", "The magnetic order is undecided, since the lowest states are too close to rank with confidence.", "The gap depends on the order: in r²SCAN+U and on the same k-points, another state, with opposed spins and no net moment, has a gap that is 0.07 eV wider."]}, "run_times": {"this_property": ["r²SCAN single point with force-theorem magnetic anisotropy (10 atoms, 4×4×4 k-mesh, spin-polarised): 14 s on 4 vCPUs (AMD EPYC)."]}}